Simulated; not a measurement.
{"formula": "CsLi2Sb", "space_group": "Pmmn", "property": "electric field gradients and quadrupole couplings", "method": {"name": "r²SCAN+rVV10", "program": "dft", "known_error": "In our tests on 74 crystals, 83 quadrupole couplings of various elements lay typically 10% from the measured ones, and within 25% four times in five, though small ones can be far off."}, "notes": ["The gradients are for atoms at rest. Vzz is the tensor's principal value of largest size. A coupling is the size of eQVzz/h, for the isotope's tabulated quadrupole moment Q (Stone, IAEA, INDC(NDS)-0833, 2021).", "Spin–orbit coupling is left out, which can move the gradients at and beside Sb. In our tests it moved some heavy elements' by next to nothing, and Bi's in Bi₂Se₃ by over half.", "The remaining notes are on the crystal's structure and ground state.", "The gap in r²SCAN+rVV10 is typically 20 to 30% too narrow, by our tests."], "values": {"sites": {"Cs": {"Vzz_1e21_V_per_m2": -6.36, "asymmetry": 0.29, "isotope": "133Cs", "quadrupole_coupling_size_MHz": 0.527, "highest_NQR_line_MHz": 0.112}, "Li": {"Vzz_1e21_V_per_m2": 0.27, "asymmetry": 0.01, "isotope": "7Li", "quadrupole_coupling_size_MHz": 0.259, "highest_NQR_line_MHz": 0.13}, "Sb": {"Vzz_1e21_V_per_m2": 6.07, "asymmetry": 0.49, "Vzz_axis": "along c", "isotope": "121Sb", "quadrupole_coupling_size_MHz": 79.6, "highest_NQR_line_MHz": 22.9}}}, "structure": {"origin_choice": 2, "cell": {"a": 4.794, "b": 7.475, "c": 6.993}, "sites": [["Cs", "2a", 0.25, 0.25, 0.1007], ["Li", "4e", 0.25, 0.0634, 0.5805], ["Sb", "2b", 0.25, 0.75, 0.3616]], "relaxed_in": "r²SCAN+rVV10", "starting_structure": "a calculated one, made by putting other elements into a structure from the Materials Project or the Crystallography Open Database and relaxing it with the learned potential PET-OMat"}, "ground_state": {"method": "r²SCAN+rVV10", "program": "dft", "energy_above_hull_meV_per_atom": 0, "magnetic_order": "none"}, "notes_on_the_results": {"notes": ["By Löwdin's projections, Sb's p orbital along the axis of Vzz holds 1.49 electrons, and the two across it 1.55 each on average. These counts move charge from anions to cations, so they compare only between sites with like neighbours, and to about 0.03 electron. In our tests an imbalance of under 0.2 electron followed the gradient poorly."]}, "run_times": {"this_property": ["r²SCAN+rVV10 single point with electric field gradients (8 atoms, 160 k-points): 22 s on 4 vCPUs (Intel Xeon).", "r²SCAN+rVV10 single point (8 atoms, 160 k-points): 20 s on 4 vCPUs (Intel Xeon).", "Together these used 2.8 vCPU-minutes."]}}